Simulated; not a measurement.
{"formula": "SrMg3SiN4", "space_group": "I4_1/a", "property": "the gap and the moments in HISS, a hybrid with two range separations", "method": {"name": "a middle-range hybrid, starting from the crystal as relaxed in r²SCAN", "program": "dft", "run_in": "HISS", "in_general": "HISS has exact exchange only at middle range (Lucero et al., 2012). Spin–orbit coupling and zero-point motion are left out. Allowing for those, in our tests it usually beat HSE06 in main-group semiconductors above 1.5 eV (tetrahedral ones mostly within 0.3), copper and silver halides, and wide-gap ionic crystals, though there it stays too narrow. Narrower gaps were too wide, and transition-metal oxides' by up to 3 eV. The DFT code gives the levels and the moments, and our own scripts find the band edges among them.", "caveats": ["The authors of HISS fitted its three parameters partly to the band gaps of a small set of solids, and this crystal may have been among them."]}, "notes": ["The DFT code calculated the crystal as relaxed in r²SCAN, with no atom moved, in HISS, which has exact exchange only at middle range, on PBE: at most 36%, where two electrons are 0.8 Å apart, and none where they meet or are far apart."], "structure": {"origin_choice": 2, "cell": {"a": 11.519, "c": 13.543}, "sites": [["Sr", "16f", 0.2393, 0.0113, 0.3248], ["Mg", "16f", 0.0032, 0.3898, 0.8204], ["Mg", "16f", 0.0213, 0.4104, 0.5604], ["Mg", "16f", 0.0264, 0.4044, 0.0621], ["Si", "16f", 0.0358, 0.427, 0.3064], ["N", "16f", 0.0436, 0.096, 0.4171], ["N", "16f", 0.0531, 0.0767, 0.2001], ["N", "16f", 0.0804, 0.0749, 0.6856], ["N", "16f", 0.0934, 0.086, 0.9485]], "relaxed_in": "r²SCAN", "starting_structure": "a measured one from the Crystallography Open Database"}, "values": {"band_gap_by_HISS_in_eV": 4.55, "excess_of_the_least_direct_gap_over_the_band_gap_by_HISS_in_eV": 0.34}, "notes_on_the_results": {"notes": ["Band gap (HISS): 4.55 eV, indirect, from a point near k = (0, 0, 0.83) to Γ. The least direct gap is 4.89 eV, at a point near k = (0, 0, 0.17). r²SCAN's own gap is 3.16 eV, and its least direct gap is 3.49 eV. Here k is in the reciprocal axes of the conventional cell."]}, "run_times": {"this_calculation": ["HISS single point with band energies (72 atoms, 2×2×2 k-mesh, bands at 3 k-points): 3.8 min on 32 vCPUs (AMD EPYC)."]}}